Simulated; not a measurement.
{"formula": "Bi2Sn2Te5", "space_group": "P-3m1", "property": "band gap", "method": {"name": "HSE06, without phonons or spin–orbit coupling, but for the values that name the coupling", "program": "dft", "known_error": "In our tests on 56 compounds of Tl, Pb or Bi, HSE06 without spin–orbit coupling missed the measured gap by 0.5 eV on average, and was usually too wide."}, "notes": ["The change that spin–orbit coupling makes to the gap is from HSE06 made self-consistent with it.", "In our tests on 16 gaps under 4 eV, HSE06 with the coupling was 0.2 eV narrower than measured on average, and it can be 1 eV narrower in an ionic crystal."], "caution": "Some of these results are doubtful; see the notes after them.", "values": {"band_gap_eV": 0.7, "gap_type": "direct", "valence_top_at": "Γ", "conduction_bottom_at": "Γ", "least_direct_gap_eV": 0.7, "band_gap_with_spin_orbit_eV": 0.0}, "structure": {"cell": {"a": 4.43, "c": 17.761}, "sites": [["Bi", "2c", 0, 0, 0.323], ["Sn", "2d", "1/3", "2/3", 0.1048], ["Te", "1a", 0, 0, 0], ["Te", "2d", "1/3", "2/3", 0.4179], ["Te", "2d", "1/3", "2/3", 0.7923]], "relaxed_in": "r²SCAN+rVV10", "starting_structure": "a calculated one from the Open Quantum Materials Database"}, "ground_state": {"method": "r²SCAN+rVV10", "program": "dft", "energy_above_hull_meV_per_atom": 3, "band_gap_eV": 0.58, "band_gap_with_spin_orbit_eV": 0.0, "magnetic_order": "none"}, "notes_on_the_results": {"notes": ["With the coupling, any gap is under 0.05 eV."]}, "run_times": {"this_property": ["HSE06 single point with band energies, 2 runs (9 atoms): 23 s (72 k-points, bands at 3 k-points) and 28 s (36 k-points, bands at 4 k-points) on 16 vCPUs (AMD EPYC).", "HSE06+SOC single point (9 atoms, 36 k-points): 4.0 min on 16 vCPUs (AMD EPYC).", "Together these used 77 vCPU-minutes."]}}